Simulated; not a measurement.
{"formula": "Rb2S", "space_group": "Fm-3m", "property": "surface energy and band edges", "of": {"face": "(1 1 0)", "termination": "half a plane of Rb2S, with Rb2S at 2.72 Å beneath it as cut"}, "method": {"name": "r²SCAN+rVV10 on a slab, with HSE06 for the band edges that are marked so", "program": "dft", "known_error": "In our tests on ten faces, ionisation energies were on average 0.4 eV off in HSE06 and 0.8 in r²SCAN, and up to 1.1 and 1.7 too low (MgO), and seven faces' affinities 0.3 and 0.4 eV off on average, and up to 0.9 and 1.2; the surface energy is untested."}, "notes": ["The band edges are the crystal's own, and leave out the face's states in the gap.", "The cut leaves half of one plane on each side, and a face that ends in a whole plane can have very different values.", "The cut breaks 9.5 Rb–S (3.34 Å) bonds per nm², for the two new faces together.", "The slab is bare and stoichiometric. A learned potential (PET-OMat) chose its cut and starting positions, from which r²SCAN+rVV10 relaxed it, with its middle held. A reconstruction may have been missed.", "The remaining notes are on the crystal's structure and ground state.", "The gap in r²SCAN+rVV10 is typically 20 to 30% too narrow, by our tests."], "values": {"surface_energy_J_per_m2": 0.3, "ionisation_energy_eV": 3.6, "electron_affinity_eV": 1.32, "ionisation_energy_hse06_eV": 3.99, "electron_affinity_hse06_eV": 1.02, "gap_at_face_eV": 1.83, "filled_surface_states_above_valence_top_eV": 0.45, "tensile_surface_stress_averaged_over_directions_N_per_m": 0.2, "outer_atoms_move_out_from_slab_middle_A": {"S": -0.22, "Rb": -0.02}}, "structure": {"cell": {"a": 7.707}, "sites": [["Rb", "8c", 0.25, 0.25, 0.25], ["S", "4a", 0, 0, 0]], "relaxed_in": "r²SCAN+rVV10", "starting_structure": "a measured one from the Crystallography Open Database", "slab": {"atoms": 48, "thickness_A": 21.8, "surface_cell": {"a": 5.45, "b": 15.41, "gamma": 90.0}}}, "ground_state": {"method": "r²SCAN+rVV10", "program": "dft", "energy_above_hull_meV_per_atom": 0, "magnetic_order": "none"}, "notes_on_the_results": {"notes": ["Another cut of this face gives 0.32 J/m²."]}, "run_times": {"this_property": ["The learned potential PET-OMat, first guess at the structure, which DFT may not use (3 atoms): 10 s on 4 vCPUs (AMD EPYC).", "The learned potential PET-OMat, screening and relaxations of candidate slabs, 3 runs (at most 128 atoms): from 27 s (1 face) to 57 s (8 faces) on 16 vCPUs, summing to 1.9 min.", "r²SCAN+rVV10 relaxation in a fixed cell (12 atoms, 9 k-points, cell with vacuum, 4 steps): 12 s on 4 vCPUs (Intel Xeon).", "r²SCAN+rVV10 relaxation in a fixed cell, 7 runs (cell with vacuum): from 7 s (18 atoms, 9 k-points, 2 steps) to 31 s (48 atoms, 6 k-points, 4 steps) on 16 vCPUs (AMD EPYC), summing to 2.4 min.", "r²SCAN+rVV10 single point, 12 runs: from 5 s (3 atoms, 108 k-points) to 27 s (36 atoms, 3 k-points, cell with vacuum) on 4 vCPUs (AMD EPYC), summing to 2.8 min.", "r²SCAN+rVV10 single point, 4 runs (8 k-points, cell with vacuum): from 18 s (36 atoms) to 34 s (48 atoms) on 16 vCPUs (AMD EPYC), summing to 95 s.", "r²SCAN+rVV10 single point with band energies, 4 runs (cell with vacuum): from 9 s (18 atoms, 16 k-points, bands at 12 k-points) to 47 s (48 atoms, 8 k-points, bands at 18 k-points) on 16 vCPUs, summing to 1.9 min.", "r²SCAN+rVV10 single point with band energies, 2 runs (3 atoms, bands at 1 k-point): 4 s (5×5×5 k-mesh) and 4 s (4×4×4 k-mesh) on 4 vCPUs (Intel Xeon).", "HSE06 single point with band energies (3 atoms, 5×5×5 k-mesh, bands at 1 k-point): 9 s on 16 vCPUs (AMD EPYC).", "HSE06 single point, 4 runs (cell with vacuum): from 14 s (12 atoms, 9 k-points) to 40 s (36 atoms, 3 k-points) on 16 vCPUs (AMD EPYC), summing to 1.8 min.", "Together these used 2.8 vCPU-hours.", "These runs were for 4 cuts of its faces together."]}}